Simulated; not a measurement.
{"material": "amorphous Si₂₆Ag₁₆S₅₈", "nominal_atomic_percent": {"Ag": 16.0, "S": 58.0, "Si": 26.0}, "how_its_cells_were_made": "The learned potential PET-MAD-S 1.6 cooled 6 melts of about 100 atoms (starting temperature 1500 to 1800 K) at 17 to 20 K/ps, under 1 GPa and with its pressure corrected to DFT's, to 45% of their starting temperature, and then to 300 K in a few ps. VASP, in r²SCAN+rVV10 without spin, then relaxed each glass's atoms and volume at 0 K. The melts were cooled under a load, which was chosen to bring six trial glasses near their measured densities. So fast a quench leaves more disorder than a real glass has, and the composition may really crystallise or unmix.", "cell": "Number 1 of 6. One cell's values scatter about the glass's.", "atoms_in_the_cell": {"Ag": 16, "S": 58, "Si": 26}, "structure": {"method": "A learned potential's quench, last relaxed in r²SCAN+rVV10 by our DFT code.", "cubic_cell_side_angstrom": 13.052, "positions_angstrom": {"Ag": [[7.64, 4.35, 10.38], [2.13, 0.57, 3.22], [4.88, 12.48, 7.99], [9.97, 9.03, 11.62], [12.38, 12.92, 0.83], [7.25, 7.12, 9.59], [4.81, 8.59, 11.38], [3.76, 1.88, 5.35], [8.47, 8.03, 7.24], [4.81, 3.27, 1.19], [0.32, 2.45, 1.98], [2.33, 0.45, 0.27], [8.93, 11.66, 11.57], [9.16, 4.55, 0.77], [0.53, 3.94, 7.43], [6.84, 10.19, 8.91]], "S": [[7.6, 5.95, 6.06], [0.71, 4.0, 10.36], [1.49, 11.68, 1.64], [10.49, 1.73, 4.88], [0.7, 11.79, 9.54], [2.1, 8.29, 1.98], [0.26, 5.45, 2.21], [9.39, 2.92, 7.71], [5.18, 8.32, 3.78], [11.02, 2.91, 1.55], [1.63, 7.32, 9.17], [11.41, 10.98, 12.16], [3.15, 4.66, 7.52], [6.31, 0.19, 0.39], [10.52, 12.55, 2.56], [3.58, 12.72, 11.2], [9.59, 7.71, 9.45], [6.48, 0.95, 10.36], [7.89, 9.65, 1.9], [3.79, 7.82, 6.69], [10.7, 4.98, 4.72], [8.4, 7.22, 12.51], [5.28, 7.36, 0.7], [6.3, 3.52, 8.43], [10.91, 8.11, 1.5], [1.01, 6.06, 5.3], [10.1, 4.4, 11.2], [1.44, 2.84, 4.33], [3.37, 1.39, 7.71], [3.73, 5.23, 3.05], [2.36, 9.48, 11.96], [2.42, 5.95, 12.31], [12.6, 9.96, 3.52], [12.2, 7.0, 11.35], [7.35, 0.02, 7.58], [10.43, 12.52, 9.2], [12.42, 1.21, 11.63], [6.96, 9.97, 6.52], [2.78, 10.72, 5.23], [6.67, 2.73, 5.38], [11.7, 5.56, 8.0], [4.71, 1.47, 3.04], [4.72, 10.79, 1.37], [8.13, 6.09, 2.63], [9.68, 8.37, 4.79], [6.8, 3.73, 12.75], [4.99, 6.53, 9.93], [10.06, 11.42, 5.97], [6.62, 10.54, 11.27], [9.28, 1.2, 12.26], [7.98, 2.09, 2.38], [2.36, 2.86, 0.48], [4.09, 3.12, 10.74], [0.42, 9.39, 6.98], [0.09, 12.67, 5.2], [7.02, 12.23, 4.1], [12.65, 1.64, 7.81], [3.58, 10.37, 8.77]], "Si": [[10.96, 6.09, 9.79], [2.36, 3.89, 11.7], [7.93, 11.75, 5.96], [2.56, 9.52, 6.99], [3.94, 7.27, 2.41], [2.43, 11.07, 10.5], [7.19, 1.74, 12.24], [10.02, 1.62, 2.8], [8.8, 7.73, 1.41], [7.49, 2.16, 7.23], [10.83, 1.6, 8.69], [1.69, 4.83, 3.68], [9.0, 6.31, 4.63], [12.33, 6.13, 4.01], [0.62, 10.61, 5.24], [10.6, 2.3, 10.91], [4.16, 3.1, 8.61], [5.73, 12.44, 11.57], [11.41, 8.2, 3.58], [0.96, 6.08, 10.78], [11.98, 12.34, 10.68], [11.05, 12.77, 4.65], [5.88, 9.05, 1.91], [2.74, 10.1, 1.0], [6.65, 1.26, 3.83], [3.5, 6.6, 8.45]]}}, "density": {"method": "The volume that VASP's r²SCAN+rVV10 gave after the learned potential's quench.", "known_error": "It was about 4% under the measured density in 32 chalcogenide glasses and films.", "g_per_cm3": 3.22}, "thermal_conductivity": {"method": "Calculated by the harmonic theory of Allen and Feldman, in r²SCAN+rVV10 without spin, by our plane-wave PAW DFT code. That relaxed the cell's atoms again at its volume, to 0.003 eV/Å, and found its force constants by perturbation theory, at 420 eV and Γ. They were interpolated to 4×4×4 wavevectors, with the long-ranged forces of the Born charges. A mode's diffusivity sums its couplings to the others by the heat flux, and we gave that sum's delta function a Gaussian's standard deviation of 0.69 meV, which is four spacings of the lower half of the modes. The modes have Bose–Einstein statistics, and the structure is frozen at every temperature. Anharmonicity, the long free paths of sound waves, any electrons' heat and a film's interfaces are left out.", "known_error": "It usually reads low, and it failed its check on changes. For about 35 chalcogenide glasses and films at room temperature, it gave a median of about 0.75 of the measured value, and 0.6 to 1.15 for eight in ten. Most bulk selenides read about 0.7, as did Ge₂Sb₂Te₅, the best-measured film, while one laboratory's films and two Te-rich glasses mostly read high. It followed the changes among bulk Ge–Ga–Se glasses, but among like tellurides it did worse than assuming none. Other temperatures are unchecked, and many such glasses soften or crystallise below 600 K.", "at_300_k_w_per_m_k": 0.273, "along_x_y_and_z_at_300_k_w_per_m_k": [0.333, 0.246, 0.24], "by_temperature_w_per_m_k": {"100 K": 0.196, "150 K": 0.231, "200 K": 0.252, "250 K": 0.264, "300 K": 0.273, "400 K": 0.283, "500 K": 0.288, "600 K": 0.291}}, "dielectric_response": {"method": "Perturbation theory in r²SCAN+rVV10 by our DFT code, on one shifted k-point, with the ions' part from the harmonic modes at Γ. One soft mode can dominate that part in a cell.", "known_error": "These weren't checked against measurements, and defect levels in a quenched cell's gap can inflate them. In 99 chalcogenide cells the electronic constant was a median 6% above that of a method in VASP, and the static one 9%.", "electronic_dielectric_constant": 5.47, "static_dielectric_constant": 8.84, "mean_born_charges_e": {"Ag": 1.02, "S": -1.48, "Si": 2.68}}, "run_times": ["r²SCAN+rVV10 relaxation, perturbation theory with a field and Allen–Feldman sums in our DFT code (100 atoms): 700 s on 16 vCPUs (AMD EPYC)."]}